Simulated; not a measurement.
{"material": "amorphous Al₀.₇Y₀.₃O₁.₅ on 3C-SiC", "family": "amorphous insulators on silicon, germanium and other cubic channels", "design": {"channel": "3C-SiC", "host": "Al", "guest": "Y", "share": 0.3, "nitrogen": 0}, "what": "one cell of amorphous Al₀.₇Y₀.₃O₁.₅", "formula": "Al32Y14O69", "method": "Quenched from the melt with the learned potential PET-MAD, which also gave the vibrations, and relaxed with its cell in r²SCAN (our DFT code). The gap with vibrations is from one snapshot, so its difference from the gap at rest is noisy. A gap is at Γ. It passes over one filled level for every 20 anions, and up to as many empty ones that are spread over fewer than ten atoms. Our DFT code is version 0.2.0, and VASP is version 6.6.1, in our patched build r10. PET-MAD gives forces in two ways, as the gradient of its energy and by a quicker direct prediction, which needn't agree with it. This cell was quenched with the gradient, and the glasses in the method's own check against measurements with the direct forces. The optical permittivity is from r²SCAN in VASP.", "check_against_measurements": {"summary": "This method failed its check, against internal photoemission from one group on 12 channels and photoemission from seven groups on silicon. Between channels, a change in the insulator's conduction edge over the channel's valence edge was 0.68 eV off (root mean square), where 0.5 was allowed and predicting no change gives 0.70. A change of insulator was 0.69 eV off for electrons, against 0.64, and 0.87 for holes, against 0.92. Without silica, both were about twice as far off as predicting no change. Against internal photoemission, the conduction edges of insulators other than silica lay 0.5 eV too low on silicon, on average, and 0.5 eV too high on germanium. Barriers for holes were 0.7 eV too high on average, and Al₂O₃'s and HfO₂'s on silicon 0.9 to 2.3 eV too high. Nine of the alloy channels weren't compared, SiGe among them. The channel's gap, which the barrier for electrons subtracts, is unchecked, as are the density, the permittivity and the bonds.", "properties": {}}, "caveats": ["By our own rule, a cell is partly crystallised if its cations' strongest Bragg peak is over half a perfect crystal's. Glassy ones have 0.15 to 0.4 of it, and some lie between.", "The hybrid's gaps of these glasses can miss those of real films by about 2 eV either way. Silica's is 9.9 eV against a measured 8.9 (Afanas'ev and Stesmans, 2000)."], "quench_ps": 13.8, "partly_crystallised": false, "density_g_cm3": 3.718, "optical_permittivity_zz": 3.104, "gap_ev": {"r2scan": 4.515, "hse06": 5.541, "dielectric_dependent_pbe0": 6.968, "dielectric_dependent_pbe0_with_vibrations": 6.645}, "cations": {"Al": {"anions_around": 4.344, "median_bond_angstrom": 1.777}, "Y": {"anions_around": 6.857, "median_bond_angstrom": 2.331}}, "largest_force_left_ev_angstrom": 0.048, "structure_from_learned_potential": {"lattice_angstrom": [[11.289, 0.0, 0.0], [0.0, 11.289, 0.0], [0.0, 0.0, 11.289]], "sites_fractional": [["O", 0.9924, 0.2675, 0.911], ["Y", 0.6696, 0.686, 0.1543], ["Y", 0.372, 0.7629, 0.0098], ["O", 0.2621, 0.3845, 0.1604], ["O", 0.7671, 0.1886, 0.5129], ["O", 0.9886, 0.2693, 0.1711], ["O", 0.5162, 0.054, 0.5873], ["Al", 0.2291, 0.5358, 0.1193], ["O", 0.7618, 0.8942, 0.9487], ["O", 0.992, 0.0279, 0.2998], ["O", 0.0907, 0.565, 0.4695], ["O", 0.8184, 0.079, 0.1029], ["O", 0.7998, 0.5572, 0.7587], ["O", 0.8464, 0.9286, 0.442], ["O", 0.1227, 0.1815, 0.7164], ["Al", 0.7122, 0.5087, 0.6292], ["Y", 0.4384, 0.9442, 0.7361], ["O", 0.2567, 0.8958, 0.6233], ["O", 0.3692, 0.8543, 0.1778], ["Y", 0.3909, 0.7128, 0.3103], ["Al", 0.8908, 0.0859, 0.4445], ["Al", 0.1153, 0.6859, 0.3755], ["Al", 0.8101, 0.5559, 0.418], ["Y", 0.6446, 0.3669, 0.0648], ["Al", 0.6036, 0.3454, 0.8066], ["O", 0.4598, 0.2865, 0.7736], ["Al", 0.3131, 0.0251, 0.9545], ["Al", 0.5675, 0.9624, 0.4699], ["Al", 0.0712, 0.3308, 0.7782], ["O", 0.8716, 0.0779, 0.795], ["O", 0.1385, 0.6859, 0.7419], ["O", 0.8097, 0.1375, 0.3106], ["O", 0.2308, 0.7771, 0.4107], ["O", 0.0622, 0.9281, 0.7823], ["O", 0.5772, 0.7651, 0.0054], ["Al", 0.6016, 0.701, 0.4813], ["O", 0.5895, 0.9996, 0.116], ["O", 0.3116, 0.2648, 0.598], ["O", 0.6544, 0.5427, 0.4483], ["Y", 0.0425, 0.413, 0.3054], ["O", 0.9083, 0.2979, 0.7101], ["Al", 0.6864, 0.088, 0.1935], ["O", 0.4555, 0.329, 0.0204], ["O", 0.002, 0.7892, 0.5835], ["Al", 0.8556, 0.9336, 0.062], ["O", 0.4627, 0.7483, 0.7822], ["O", 0.6025, 0.0642, 0.3499], ["O", 0.3731, 0.5234, 0.6959], ["Al", 0.563, 0.4591, 0.3478], ["Al", 0.2859, 0.9096, 0.4698], ["Al", 0.857, 0.5264, 0.9033], ["Al", 0.2904, 0.226, 0.7545], ["O", 0.8298, 0.8354, 0.1841], ["O", 0.9765, 0.2642, 0.4421], ["O", 0.8366, 0.4087, 0.0045], ["Al", 0.928, 0.1327, 0.2039], ["O", 0.653, 0.2393, 0.2063], ["Al", 0.7708, 0.9579, 0.8032], ["Al", 0.8376, 0.8231, 0.5617], ["O", 0.5859, 0.4796, 0.8873], ["O", 0.2033, 0.3451, 0.397], ["Y", 0.5093, 0.245, 0.5844], ["Y", 0.9701, 0.66, 0.1405], ["O", 0.2249, 0.3391, 0.8418], ["O", 0.2519, 0.0468, 0.4063], ["Al", 0.3262, 0.3609, 0.3052], ["Al", 0.3536, 0.2596, 0.1086], ["O", 0.6478, 0.3714, 0.6606], ["O", 0.0996, 0.4234, 0.6524], ["O", 0.6149, 0.6308, 0.6509], ["O", 0.007, 0.5112, 0.8503], ["O", 0.5841, 0.32, 0.4182], ["Y", 0.6709, 0.7078, 0.8305], ["O", 0.0581, 0.4816, 0.092], ["Al", 0.92, 0.888, 0.3098], ["O", 0.3081, 0.1163, 0.0767], ["Y", 0.3814, 0.4504, 0.881], ["O", 0.651, 0.8442, 0.527], ["O", 0.3213, 0.0863, 0.8118], ["Y", 0.4063, 0.0273, 0.2491], ["O", 0.0028, 0.7618, 0.3074], ["O", 0.0016, 0.956, 0.0363], ["O", 0.9923, 0.0655, 0.5657], ["Y", 0.1532, 0.1777, 0.5027], ["O", 0.8225, 0.6743, 0.5144], ["Al", 0.9799, 0.3554, 0.0401], ["O", 0.2445, 0.5778, 0.959], ["O", 0.3958, 0.2322, 0.2587], ["Al", 0.8725, 0.2985, 0.5584], ["O", 0.4072, 0.4769, 0.3685], ["Al", 0.5938, 0.9287, 0.976], ["O", 0.1525, 0.5995, 0.246], ["O", 0.4422, 0.942, 0.9427], ["O", 0.8828, 0.5382, 0.2853], ["O", 0.5886, 0.7231, 0.3212], ["O", 0.3674, 0.6141, 0.1404], ["Al", 0.68, 0.209, 0.37], ["Al", 0.0143, 0.0655, 0.719], ["Al", 0.8517, 0.23, 0.8403], ["Al", 0.1164, 0.6187, 0.8807], ["O", 0.0518, 0.7277, 0.9716], ["Al", 0.0806, 0.8786, 0.9348], ["O", 0.6189, 0.4986, 0.2064], ["O", 0.7049, 0.2553, 0.8818], ["Y", 0.9847, 0.5892, 0.6394], ["O", 0.8044, 0.6406, 0.9982], ["O", 0.4333, 0.9044, 0.4116], ["O", 0.8424, 0.4529, 0.5364], ["Y", 0.2524, 0.4665, 0.5553], ["Al", 0.1229, 0.8274, 0.6734], ["O", 0.6173, 0.9686, 0.815], ["O", 0.2304, 0.8933, 0.952], ["Al", 0.4568, 0.6476, 0.6636], ["O", 0.445, 0.6831, 0.5135], ["O", 0.8004, 0.8345, 0.7161]]}, "structure_after_r2scan": {"lattice_angstrom": [[11.419, -0.226, 0.154], [-0.226, 11.198, 0.139], [0.154, 0.139, 11.228]], "sites_fractional": [["O", 0.9871, 0.2705, 0.9127], ["Y", 0.6655, 0.6949, 0.1512], ["Y", 0.3695, 0.7621, 0.006], ["O", 0.263, 0.3841, 0.158], ["O", 0.7655, 0.1835, 0.5158], ["O", 0.9891, 0.273, 0.1724], ["O", 0.5089, 0.0601, 0.5821], ["Al", 0.2254, 0.5361, 0.1188], ["O", 0.7578, 0.8978, 0.9511], ["O", 0.9921, 0.0288, 0.2993], ["O", 0.0889, 0.56, 0.4686], ["O", 0.8226, 0.0788, 0.1037], ["O", 0.8005, 0.5592, 0.7585], ["O", 0.8482, 0.9196, 0.4472], ["O", 0.1216, 0.1769, 0.7184], ["Al", 0.7163, 0.5186, 0.6263], ["Y", 0.4413, 0.9428, 0.7338], ["O", 0.2618, 0.8965, 0.6245], ["O", 0.3646, 0.8552, 0.174], ["Y", 0.3842, 0.7135, 0.3072], ["Al", 0.8905, 0.0839, 0.4478], ["Al", 0.1114, 0.6864, 0.375], ["Al", 0.8148, 0.559, 0.4194], ["Y", 0.6455, 0.3712, 0.0658], ["Al", 0.602, 0.3504, 0.8067], ["O", 0.4588, 0.29, 0.7754], ["Al", 0.316, 0.0255, 0.952], ["Al", 0.5572, 0.9655, 0.4676], ["Al", 0.0771, 0.3215, 0.7794], ["O", 0.872, 0.0781, 0.799], ["O", 0.146, 0.6821, 0.7405], ["O", 0.8113, 0.133, 0.3137], ["O", 0.2274, 0.777, 0.4118], ["O", 0.062, 0.9229, 0.7819], ["O", 0.571, 0.766, 0.0025], ["Al", 0.5898, 0.7024, 0.4781], ["O", 0.5905, 0.002, 0.1129], ["O", 0.3139, 0.2695, 0.5972], ["O", 0.6582, 0.5517, 0.4441], ["Y", 0.0428, 0.4116, 0.3106], ["O", 0.9116, 0.2982, 0.7077], ["Al", 0.688, 0.0875, 0.1928], ["O", 0.4596, 0.3295, 0.0195], ["O", 0.0134, 0.7834, 0.5847], ["Al", 0.8548, 0.9345, 0.0601], ["O", 0.4582, 0.7437, 0.7856], ["O", 0.6015, 0.0651, 0.3455], ["O", 0.3708, 0.5162, 0.7009], ["Al", 0.5682, 0.4623, 0.3471], ["Al", 0.2823, 0.9113, 0.469], ["Al", 0.8554, 0.5318, 0.9041], ["Al", 0.2961, 0.2281, 0.755], ["O", 0.8284, 0.8343, 0.187], ["O", 0.9759, 0.2598, 0.4454], ["O", 0.8383, 0.4147, 0.0124], ["Al", 0.9282, 0.1333, 0.2055], ["O", 0.6651, 0.2411, 0.2046], ["Al", 0.7695, 0.9559, 0.8011], ["Al", 0.8616, 0.8166, 0.5697], ["O", 0.5865, 0.4889, 0.8829], ["O", 0.2037, 0.347, 0.3968], ["Y", 0.5094, 0.252, 0.5832], ["Y", 0.9675, 0.6581, 0.1418], ["O", 0.226, 0.3314, 0.848], ["O", 0.2482, 0.049, 0.4066], ["Al", 0.3273, 0.3608, 0.3029], ["Al", 0.3513, 0.2599, 0.1071], ["O", 0.6479, 0.3774, 0.6587], ["O", 0.1105, 0.4228, 0.6581], ["O", 0.6097, 0.6293, 0.6497], ["O", 0.0028, 0.5153, 0.852], ["O", 0.595, 0.3222, 0.4149], ["Y", 0.6623, 0.6968, 0.8322], ["O", 0.0618, 0.4852, 0.092], ["Al", 0.9196, 0.8863, 0.3104], ["O", 0.3082, 0.1149, 0.0744], ["Y", 0.38, 0.4514, 0.886], ["O", 0.6246, 0.8452, 0.5295], ["O", 0.324, 0.0849, 0.8064], ["Y", 0.4051, 0.0279, 0.2439], ["O", 0.9999, 0.7606, 0.3082], ["O", 0.0008, 0.951, 0.0339], ["O", 0.9891, 0.059, 0.5687], ["Y", 0.1544, 0.1776, 0.5052], ["O", 0.8265, 0.6686, 0.5268], ["Al", 0.9785, 0.3604, 0.0403], ["O", 0.2453, 0.5795, 0.9579], ["O", 0.3952, 0.2338, 0.256], ["Al", 0.869, 0.2964, 0.5591], ["O", 0.4135, 0.4712, 0.3702], ["Al", 0.593, 0.9315, 0.9727], ["O", 0.1526, 0.6035, 0.2455], ["O", 0.4435, 0.9462, 0.9409], ["O", 0.8864, 0.5338, 0.2872], ["O", 0.578, 0.7249, 0.3178], ["O", 0.3662, 0.6123, 0.1395], ["Al", 0.6853, 0.2083, 0.3699], ["Al", 0.0115, 0.06, 0.7218], ["Al", 0.8498, 0.2315, 0.8399], ["Al", 0.1188, 0.6169, 0.882], ["O", 0.0537, 0.7238, 0.9715], ["Al", 0.0826, 0.8766, 0.935], ["O", 0.6212, 0.5035, 0.2028], ["O", 0.7054, 0.2646, 0.8807], ["Y", 0.9912, 0.5765, 0.644], ["O", 0.7989, 0.6439, 0.9967], ["O", 0.4262, 0.9066, 0.4066], ["O", 0.8421, 0.4504, 0.534], ["Y", 0.2609, 0.4729, 0.5508], ["Al", 0.1291, 0.8249, 0.6763], ["O", 0.6194, 0.9704, 0.8106], ["O", 0.231, 0.892, 0.9492], ["Al", 0.454, 0.6445, 0.6666], ["O", 0.4344, 0.6699, 0.514], ["O", 0.8022, 0.8357, 0.7145]]}, "run_times": ["r²SCAN and HSE06 on the channel's crystal in our DFT code (8 atoms): 9 s on 16 vCPUs (AMD EPYC).", "melt and quench of the insulator on the channel with PET-MAD, 10 runs (240 atoms): 453 to 1,575 s each on 16 vCPUs (AMD EPYC, Intel Xeon).", "r²SCAN relaxation of the stack in our DFT code, 10 runs (240 atoms): 89 to 199 s each on 16 vCPUs (Intel Xeon).", "melt, quench and vibrations of the glass with PET-MAD, on its energy's gradient, 6 runs (115 atoms): 2,266 to 3,329 s each on 4 vCPUs (AMD EPYC, Intel Xeon).", "r²SCAN relaxation of the glass in our DFT code, 6 runs (115 atoms): 130 to 375 s each on 16 vCPUs (Intel Xeon).", "levels of the glass in our DFT code, once with HSE06 and twice with dielectric-dependent PBE0, 6 runs (115 atoms): 246 to 623 s each on 16 vCPUs (Intel Xeon)."]}